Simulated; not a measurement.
{"formula": "Pd6InSn", "space_group": "P4/mmm", "property": "plasma frequency and Fermi velocity", "method": {"name": "r²SCAN", "program": "The DFT code and BoltzTraP2 26.3.1", "known_error": "In our tests on 28 metals, its plasma frequencies missed the measured ones by 13% in the median and were mostly too high, most of all in the magnets Fe and FeSn, at 1.7 and 2.6 times the measured."}, "notes": ["BoltzTraP2 interpolated the bands from 160 irreducible k-points. The sums over the Fermi surface are at 300 K, without spin–orbit coupling. The plasma frequency is Drude's, unscreened. All electrons are taken to have one mean free path λ, which isn't calculated. Correlations that make electrons heavier are left out."], "structure": {"cell": {"a": 4.001, "c": 7.998}, "sites": [["Pd", "1a", 0, 0, 0], ["Pd", "1b", 0, 0, 0.5], ["Pd", "4i", 0, 0.5, 0.2518], ["In", "1c", 0.5, 0.5, 0], ["Sn", "1d", 0.5, 0.5, 0.5]], "relaxed_in": "r²SCAN", "starting_structure": "a calculated one from the Alexandria database"}, "values": {"plasma_frequency_eV": 4.15, "rms_fermi_velocity_1e5_m_per_s": 4.02, "resistivity_times_mean_free_path_1e-16_ohm_m2": 13.4, "lowest_plasma_frequency_eV": 4.03, "highest_plasma_frequency_eV": 4.21, "resistivity_times_mean_free_path_along_best_axis_1e-16_ohm_m2": 13.2, "resistivity_times_mean_free_path_along_worst_axis_1e-16_ohm_m2": 13.6}, "ground_state": {"method": "r²SCAN", "program": "dft", "energy_above_hull_meV_per_atom": 17, "magnetic_order": "none"}, "notes_on_the_results": {"notes": ["The plasma frequency is 4.21 eV in the ab plane and 4.03 along c, with a root mean square of 4.15. On their own k-mesh, these sums have 0.65 states per eV and atom at the Fermi level.", "The resistivity times λ is 13.2 × 10⁻¹⁶ Ω m² in the ab plane and 13.6 along c, with a harmonic mean of 13.4."]}, "run_times": {"this_property": ["r²SCAN single point with band energies, 2 runs (8 atoms, 384 k-points): 15 s (bands at 65 k-points) and 23 s (bands at 160 k-points) on 4 vCPUs (AMD EPYC).", "r²SCAN single point with band energies (8 atoms, 384 k-points, bands at 320 k-points): 13 s on 16 vCPUs (AMD EPYC).", "BoltzTraP2, band interpolation and Boltzmann transport, 2 runs (8 atoms, 7 bands): 4 s (160 irreducible k-points) and 5 s (65 irreducible k-points) on 4 vCPUs (AMD EPYC).", "Together these used 6.6 vCPU-minutes."]}}